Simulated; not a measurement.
{"formula": "Sr2GeO4", "space_group": "Fddd", "property": "point defect", "of": {"defect": "O vacancy"}, "method": {"name": "HSE06 supercell at one k-point, with the atoms held where r²SCAN left them after a search in PBEsol, and corrected for its size", "program": "VASP 6.6.1, with our DFT code for the band gap and the permittivities, and pydefect 0.10.1 for the correction", "known_error": "Seven anion vacancies' levels were 0.5 eV from measured ones on average."}, "notes": ["Charges from +2 to 0 were calculated, in a supercell of 56 atoms whose images lie 10.5 Å apart. There, at one mean-value k-point, away from Γ, VASP relaxed six defect structures with PBEsol, and then, with r²SCAN, the best at each charge that the defect held. A relaxation stops, often at its first step in the second functional, once it is predicted to gain under 4 meV more in the first or 8 meV in the second, and that gain is counted. One that runs out of steps may have up to 50 meV left. The size correction (after Kumagai and Oba) uses a static permittivity of 7.5 to 9.4 by axis.", "Only the nearest neighbours are listed, so longer bonds may be left out.", "The remaining notes are on the crystal's structure and ground state.", "The gap in r²SCAN is typically 20 to 30% too narrow, by our tests."], "caution": "Some of these results are doubtful; see the notes after them.", "structure": {"origin_choice": 2, "cell": {"a": 6.574, "b": 10.463, "c": 13.05}, "sites": [["Sr", "16f", 0.125, 0.439, 0.125], ["Ge", "8a", 0.125, 0.125, 0.125], ["O", "32h", 0.0327, 0.2689, 0.4441]], "relaxed_in": "r²SCAN", "starting_structure": "a calculated one from the Alexandria database"}, "values": {"host_band_gap_eV": 5.23, "stable_charges": [2, 0], "further_charges_may_be_stable": true, "transition_levels": [{"charges": "+2/0", "above_valence_band_eV": 2.58, "below_conduction_band_eV": 2.65}]}, "ground_state": {"method": "r²SCAN", "program": "our DFT code", "energy_above_hull_meV_per_atom": 22, "magnetic_order": "none"}, "notes_on_the_results": {"notes": ["VASP then ran HSE06 on three of the defect's structures and on the perfect cell, with the atoms held. Those are the states that were stable in r²SCAN or might become so, and the hybrid hasn't tested any other charge. The valence-band top is the perfect cell's highest level, moved by r²SCAN's step from its k-point to the true top, and the gap of 5.2 eV is HSE06's by our DFT code.", "As the Fermi level rises through the gap, the defect's charge goes from +2 to 0. (+2/0) lies 2.58 eV above the valence-band top and 2.65 eV below the conduction-band bottom. It takes more than one electron at once (negative U), and there the charge +1 lies 0.19 eV higher. No negative state was found to be stable in the gap.", "Counting from the valence-band top, the study from r²SCAN's energies, in the same gap, has (+2/0) at 2.48 eV.", "At a charge of +2, one Ge atom nearby moves 1.0 Å away from the site, and then has 4 O at 1.75 to 1.92 Å. At a charge of 0, its nearest Ge (at first 1.77 Å away) moves about 0.3 Å inwards.", "No run was made at a negative charge, since the search stops where PBEsol shows no level of the defect's own for more electrons, so such a state isn't ruled out.", "HSE06 often makes so wide a gap too narrow, by a few tenths of an eV or, in the widest, by over 2 eV, so levels may lie further from one edge or both than is given, and one just inside the true gap may be missed.", "The remaining notes are on the crystal's structure and ground state.", "The crystal lies 22 meV per atom above another structure of this formula, one from the Materials Project in space group Pna2_1."]}, "run_times": {"this_property": ["Our DFT code, r²SCAN single point (14 atoms, 45 k-points): 10 s on 4 vCPUs (AMD EPYC).", "Our DFT code, HSE06 single point with band energies (14 atoms, 3×3×3 k-mesh, bands at 2 k-points): 27 s on 16 vCPUs (AMD EPYC).", "Our DFT code, r²SCAN single point with band energies (14 atoms, 5×5×5 k-mesh, bands at 4 k-points): 11 s on 4 vCPUs (AMD EPYC).", "Our DFT code, r²SCAN DFPT Γ-point phonons, permittivity and Born charges with their ground state (14 atoms, 45 k-points, further k-points of its own for the field's response): 28 s on 16 vCPUs (AMD EPYC).", "pydefect, finite-size charge corrections, 8 runs: 2 to 3 s each on 4 vCPUs (AMD EPYC), summing to 20 s.", "Its runs, timed or not, include those on the perfect crystal, and the semilocal search for the defect's structures."]}}